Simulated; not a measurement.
{"material": "amorphous Sb₁₆As₁₄Se₇₀", "nominal_atomic_percent": {"As": 14.0, "Sb": 16.0, "Se": 70.0}, "how_its_cells_were_made": "A learned potential (a NEP) cooled 6 melts of about 100 atoms (starting temperature 1200 K) at 0.7 K/ps, under 0.3 GPa, and another, PET-MAD, annealed them. VASP, in r²SCAN+rVV10 without spin, then relaxed each glass's atoms and volume at 0 K. The melts were cooled under a load, which was chosen to bring six trial glasses near their measured densities. So fast a quench leaves more disorder than a real glass has, and the composition may really crystallise or unmix.", "cell": "Number 5 of 6. One cell's values scatter about the glass's.", "atoms_in_the_cell": {"As": 14, "Sb": 16, "Se": 70}, "structure": {"method": "A learned potential's quench, last relaxed in r²SCAN+rVV10 by our DFT code.", "cubic_cell_side_angstrom": 14.339, "positions_angstrom": {"As": [[7.75, 5.26, 3.43], [3.71, 1.93, 7.55], [7.17, 7.05, 6.65], [8.84, 12.9, 6.75], [12.47, 11.98, 10.27], [0.13, 3.09, 12.44], [3.91, 12.05, 1.73], [3.0, 6.75, 6.39], [10.33, 11.18, 4.29], [12.74, 5.98, 8.65], [12.13, 7.53, 1.24], [1.17, 11.89, 10.13], [11.64, 8.56, 11.84], [12.71, 10.86, 1.31]], "Sb": [[0.87, 9.78, 3.81], [3.21, 2.29, 3.94], [6.19, 0.39, 5.27], [7.03, 9.86, 2.8], [8.98, 2.54, 10.16], [9.82, 6.01, 13.22], [3.01, 8.91, 9.99], [6.58, 10.06, 13.2], [3.8, 4.03, 11.51], [0.74, 0.37, 0.27], [8.02, 2.65, 13.88], [3.74, 12.79, 12.4], [14.05, 3.21, 2.0], [10.45, 7.43, 5.45], [10.16, 12.19, 12.77], [3.67, 11.3, 5.62]], "Se": [[0.69, 7.55, 6.5], [13.48, 6.46, 3.03], [6.75, 8.26, 0.74], [1.66, 6.35, 13.62], [9.18, 7.07, 2.81], [6.16, 8.27, 11.27], [8.42, 0.91, 6.62], [0.45, 9.61, 9.71], [8.59, 14.23, 14.08], [3.53, 11.43, 9.57], [9.16, 1.92, 3.31], [4.71, 5.02, 9.2], [13.55, 1.41, 7.77], [1.92, 4.55, 4.1], [5.82, 2.86, 1.19], [10.34, 6.76, 10.8], [7.07, 12.16, 5.33], [7.11, 13.8, 12.22], [6.39, 5.13, 1.34], [7.73, 8.79, 9.63], [9.83, 3.19, 1.48], [1.85, 2.77, 14.11], [11.84, 14.21, 7.23], [12.7, 1.53, 0.47], [11.62, 5.21, 3.82], [0.33, 11.89, 2.25], [12.61, 12.1, 7.84], [8.54, 9.04, 6.16], [14.08, 5.38, 6.67], [7.86, 12.5, 9.01], [9.42, 10.63, 2.11], [1.08, 11.17, 5.96], [4.05, 10.23, 13.42], [6.61, 10.6, 8.53], [3.82, 14.11, 0.41], [3.39, 5.64, 2.55], [7.7, 4.82, 10.23], [3.61, 13.28, 3.84], [12.56, 12.31, 13.7], [10.3, 3.02, 12.31], [4.02, 8.59, 7.56], [0.34, 0.81, 11.51], [12.06, 9.55, 4.37], [5.11, 3.09, 5.99], [10.64, 10.36, 10.52], [1.33, 11.83, 12.56], [10.03, 8.72, 13.64], [11.57, 13.16, 3.45], [1.89, 1.49, 5.98], [1.31, 4.41, 10.81], [11.71, 7.91, 7.8], [11.16, 4.1, 8.38], [6.87, 4.91, 12.44], [3.88, 6.33, 12.84], [8.94, 5.44, 6.51], [2.59, 5.06, 8.09], [12.64, 3.14, 4.29], [2.12, 7.23, 1.43], [6.04, 6.58, 4.54], [12.57, 2.58, 9.55], [13.84, 8.96, 0.31], [6.72, 1.61, 11.39], [2.55, 0.65, 10.77], [3.51, 9.49, 3.71], [6.33, 12.05, 1.56], [11.07, 13.83, 10.93], [0.85, 1.05, 2.91], [12.33, 5.68, 14.06], [4.82, 14.11, 7.4], [9.53, 14.03, 2.62]]}}, "density": {"method": "The volume that VASP's r²SCAN+rVV10 gave after the learned potential's quench.", "known_error": "It was about 4% under the measured density in 32 chalcogenide glasses and films.", "g_per_cm3": 4.8}, "thermal_conductivity": {"method": "Calculated by the harmonic theory of Allen and Feldman, in r²SCAN+rVV10 without spin, by our plane-wave PAW DFT code. That relaxed the cell's atoms again at its volume, to 0.003 eV/Å, and found its force constants by perturbation theory, at 300 eV and Γ. They were interpolated to 4×4×4 wavevectors. The long-ranged forces of the Born charges are left out in this cell, where the filled and empty levels at that k-point, which may be a defect's, lie within 0.5 eV, and the levels there are smeared by 0.05 eV. A mode's diffusivity sums its couplings to the others by the heat flux, and we gave that sum's delta function a Gaussian's standard deviation of 0.34 meV, which is four spacings of the lower half of the modes. The modes have Bose–Einstein statistics, and the structure is frozen at every temperature. Anharmonicity, the long free paths of sound waves, any electrons' heat and a film's interfaces are left out.", "known_error": "It usually reads low, and it failed its check on changes. For about 35 chalcogenide glasses and films at room temperature, it gave a median of about 0.75 of the measured value, and 0.6 to 1.15 for eight in ten. Most bulk selenides read about 0.7, as did Ge₂Sb₂Te₅, the best-measured film, while one laboratory's films and two Te-rich glasses mostly read high. It followed the changes among bulk Ge–Ga–Se glasses, but among like tellurides it did worse than assuming none. Other temperatures are unchecked, and many such glasses soften or crystallise below 600 K.", "at_300_k_w_per_m_k": 0.146, "along_x_y_and_z_at_300_k_w_per_m_k": [0.141, 0.157, 0.139], "by_temperature_w_per_m_k": {"100 K": 0.135, "150 K": 0.141, "200 K": 0.144, "250 K": 0.145, "300 K": 0.146, "400 K": 0.146, "500 K": 0.147, "600 K": 0.147}}, "run_times": ["r²SCAN+rVV10 relaxation, perturbation theory and Allen–Feldman sums in our DFT code (100 atoms): 941 s on 16 vCPUs (AMD EPYC)."]}